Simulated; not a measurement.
{"formula": "C6H6BIO2", "space_group": "P-1", "property": "spin–orbit splittings at the band edges", "method": {"name": "r²SCAN with spin–orbit coupling", "program": "dft", "known_error": "In our tests on 11 semiconductors with no atom heavier than tellurium, r²SCAN's split-off energies were typically 5% under the measured ones (in Carrier and Wei, arXiv:cond-mat/0403409), while its gaps are usually too narrow, and its spin splittings have had only one test against measurement (Sakano et al., arXiv:1205.3005)."}, "notes": ["The bands, and so the gap, were made self-consistent with spin–orbit coupling, with no atom moved.", "The crystal has an inversion, which with time reversal keeps every level twofold, so no band's spins are split.", "Coordinates of k are in the reciprocal axes of the conventional cell.", "The remaining notes are on the crystal's structure and ground state.", "In a crystal of molecules, the gap in r²SCAN+rVV10 was typically 35 to 45% narrower than by G₀W₀ in our tests."], "structure": {"cell": {"a": 4.833, "b": 7.102, "c": 10.878, "alpha": 95.18, "beta": 90.07, "gamma": 95.43}, "sites": [["C", "2i", 0.0209, 0.3984, 0.3124], ["C", "2i", 0.0535, 0.7366, 0.1932], ["C", "2i", 0.1337, 0.4163, 0.8493], ["C", "2i", 0.146, 0.5819, 0.79], ["C", "2i", 0.2115, 0.5549, 0.3503], ["C", "2i", 0.2295, 0.7213, 0.292], ["H", "2i", 0.0613, 0.8663, 0.1474], ["H", "2i", 0.2345, 0.0827, 0.4974], ["H", "2i", 0.2663, 0.4057, 0.9283], ["H", "2i", 0.3493, 0.5437, 0.4276], ["H", "2i", 0.3818, 0.8379, 0.3227], ["H", "2i", 0.3951, 0.8476, 0.6027], ["B", "2i", 0.0175, 0.2224, 0.3896], ["O", "2i", 0.2148, 0.8936, 0.5866], ["O", "2i", 0.2614, 0.1849, 0.4417], ["I", "2i", 0.4119, 0.8132, 0.8736]], "relaxed_in": "r²SCAN+rVV10", "starting_structure": "a measured one from the Crystallography Open Database"}, "values": {"r²SCAN_gap_without_the_coupling_eV": 3.53, "r²SCAN_gap_with_the_coupling_eV": 3.49, "valence_top_at": "near k = (0.5, 0, −0.02)", "conduction_bottom_at": "near k = (0.5, 0, −0.02)", "valence_spin_splitting_meV": 0, "valence_spin_splitting_coefficient_α_eV_Å": 0, "conduction_spin_splitting_meV": 0, "conduction_spin_splitting_coefficient_α_eV_Å": 0}, "ground_state": {"method": "r²SCAN+rVV10", "program": "dft", "energy_above_hull_meV_per_atom": 198, "magnetic_order": "none"}, "notes_on_the_results": {"notes": ["Without the coupling, neither edge is a threefold level that lies clear of the other bands, so no split-off energy is given.", "The remaining notes are on the crystal's structure and ground state.", "Its volume ends 7% smaller than in the measured structure from which it began. The calculation leaves out thermal and zero-point expansion."]}, "run_times": {"this_property": ["r²SCAN single point, 2 runs (32 atoms): 11 s (30 k-points) and 18 s (120 k-points) on 16 vCPUs (Intel Xeon).", "r²SCAN single point with band energies, 3 runs (32 atoms, 30 k-points): from 7 s (bands at 15 k-points) to 18 s (bands at 107 k-points) on 16 vCPUs (Intel Xeon), summing to 41 s.", "r²SCAN+SOC single point with band energies (32 atoms, 30 k-points, with a search for the band edges over many further k-points): 25 s on 16 vCPUs (Intel Xeon).", "Together these used 25 vCPU-minutes."]}}